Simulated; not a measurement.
{"formula": "TaMoCo6", "space_group": "Pmm2", "property": "Bader charges", "method": {"name": "r²SCAN, with Bader's analysis of the density", "program": "our DFT code", "known_error": "In our tests on over 100 crystals, our DFT code's and VASP's mean charges of an element differed by 0.01 e in the median, and by about 0.3 e at most, in perchlorates, where our DFT code's match a calculation with all the electrons."}, "notes": ["Sites are numbered by element in the order of the structure's list, and are given only where an element's atoms differ by 0.05 e or more.", "A Bader charge is not an oxidation state: in a salt it's usually smaller, and in an alloy it also counts how the atoms share the space.", "Our own script averages the atoms' charges, and gives any maximum of the density on a bond between two like atoms of a non-metal or metalloid to those atoms.", "Electrons between the atoms, as in an electride, count as an atom's unless the density has a maximum there.", "The values leave out spin–orbit coupling.", "The remaining notes are on the crystal's structure and ground state.", "r²SCAN puts the magnetic metals Cr, Fe and Co too low in energy beside many of their compounds, so one that has been made can seem unstable, most of all where that element is among its competing phases.", "r²SCAN can give a metal moments that are too large, or that the real one lacks, and can choose the wrong order."], "caution": "The crystal's structure or ground state is in some doubt; see the notes after the results.", "values": {"mean_charges_e": {"Ta": 1.19, "Mo": 0.58, "Co": -0.29}, "charges_of_unlike_sites_e": {"Co1": -0.38, "Co2": -0.37, "Co3": -0.25, "Co4": -0.26}, "mean_basin_volumes_Å3": {"Ta": 13.0, "Mo": 13.7, "Co": 11.7}}, "structure": {"cell": {"a": 4.169, "b": 5.056, "c": 4.591}, "sites": [["Ta", "1a", 0, 0, 0], ["Mo", "1d", 0.5, 0.5, 0.2578], ["Co", "1b", 0, 0.5, 0.9489], ["Co", "1c", 0.5, 0, 0.3212], ["Co", "2g", 0, 0.2639, 0.4797], ["Co", "2h", 0.5, 0.2446, 0.7803]], "relaxed_in": "r²SCAN", "starting_structure": "a calculated one from the Open Quantum Materials Database"}, "ground_state": {"method": "r²SCAN", "program": "our DFT code", "energy_above_hull_meV_per_atom": 86, "magnetic_order": "antiferromagnetic"}, "notes_on_the_results": {"notes": ["The remaining notes are on the crystal's structure and ground state.", "Another structure of this formula, one from the Materials Project in space group P-6m2, lies 13 meV per atom below the crystal."]}, "run_times": {"this_property": ["Our DFT code, r²SCAN single point with Bader charges (16 atoms, 448 k-points, spin-polarised): 4.8 min on 16 vCPUs (Intel Xeon)."]}}